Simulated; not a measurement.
{"formula": "C10H5F4MnO2", "space_group": "P-1", "property": "electric field gradients and quadrupole couplings", "method": {"name": "r²SCAN+rVV10", "program": "dft", "known_error": "In our tests on 74 crystals, 83 quadrupole couplings of various elements lay typically 10% from the measured ones, and within 25% four times in five, though small ones can be far off."}, "notes": ["The gradients are for atoms at rest. Vzz is the tensor's principal value of largest size. A coupling is the size of eQVzz/h, for the isotope's tabulated quadrupole moment Q (Stone, IAEA, INDC(NDS)-0833, 2021). A site's number counts its element's sites in the structure's order.", "Our tests had no ²H. Where water or a CH₃, NH₃ or NH₄ group turns, a measured coupling is an average, and can be far smaller.", "The remaining notes are on the crystal's structure and ground state.", "In a crystal of molecules, the gap in r²SCAN+rVV10 was typically 35 to 45% narrower than by G₀W₀ in our tests."], "caution": "The crystal's structure or ground state is in some doubt; see the notes after the results.", "structure": {"cell": {"a": 6.407, "b": 6.671, "c": 11.462, "alpha": 82.24, "beta": 90.74, "gamma": 73.88}, "sites": [["Mn", "2i", 0.0359, 0.2392, 0.2237], ["H", "2i", 0.3038, 0.4787, 0.1004], ["H", "2i", 0.2999, 0.45, 0.3361], ["H", "2i", 0.3267, 0.098, 0.042], ["H", "2i", 0.3277, 0.0487, 0.4247], ["H", "2i", 0.3423, 0.8303, 0.2409], ["C", "2i", 0.0958, 0.9238, 0.6888], ["C", "2i", 0.1154, 0.7904, 0.8998], ["C", "2i", 0.1555, 0.552, 0.6883], ["C", "2i", 0.1602, 0.4574, 0.8043], ["C", "2i", 0.235, 0.5229, 0.5855], ["C", "2i", 0.3143, 0.3379, 0.1612], ["C", "2i", 0.3144, 0.3219, 0.2858], ["C", "2i", 0.3272, 0.136, 0.1304], ["C", "2i", 0.3266, 0.1104, 0.3326], ["C", "2i", 0.3346, -0.0051, 0.2358], ["O", "2i", 0.181, 0.0266, 0.6296], ["O", "2i", 0.2143, 0.8109, 0.9798], ["F", "2i", 0.0646, 0.2994, 0.8314], ["F", "2i", 0.1863, 0.6649, 0.4888], ["F", "2i", 0.3761, 0.3495, 0.5593], ["F", "2i", 0.3478, 0.3985, 0.8744]], "relaxed_in": "r²SCAN+rVV10", "starting_structure": "a measured one from the Crystallography Open Database"}, "values": {"sites": {"Mn": {"Vzz_1e21_V_per_m2": 6.15, "asymmetry": 0.19, "Vzz_axis": "at 62° to its shortest bond (to C)", "isotope": "55Mn", "quadrupole_coupling_size_MHz": 49.1, "highest_NQR_line_MHz": 14.6}, "H1": {"Vzz_1e21_V_per_m2": 2.93, "asymmetry": 0.04, "isotope": "2H", "quadrupole_coupling_size_MHz": 0.202, "highest_NQR_line_MHz": 0.154}, "H2": {"Vzz_1e21_V_per_m2": 2.95, "asymmetry": 0.04, "isotope": "2H", "quadrupole_coupling_size_MHz": 0.204, "highest_NQR_line_MHz": 0.155}, "H3": {"Vzz_1e21_V_per_m2": 2.93, "asymmetry": 0.02, "isotope": "2H", "quadrupole_coupling_size_MHz": 0.202, "highest_NQR_line_MHz": 0.153}, "H4": {"Vzz_1e21_V_per_m2": 2.92, "asymmetry": 0.04, "isotope": "2H", "quadrupole_coupling_size_MHz": 0.201, "highest_NQR_line_MHz": 0.153}, "H5": {"Vzz_1e21_V_per_m2": 2.97, "asymmetry": 0.04, "isotope": "2H", "quadrupole_coupling_size_MHz": 0.205, "highest_NQR_line_MHz": 0.156}, "C1": {"Vzz_1e21_V_per_m2": -6.44, "asymmetry": 0.04}, "C2": {"Vzz_1e21_V_per_m2": -6.34, "asymmetry": 0.03}, "C3": {"Vzz_1e21_V_per_m2": -1.4, "asymmetry": 0.51}, "C4": {"Vzz_1e21_V_per_m2": -5.21, "asymmetry": 0.63}, "C5": {"Vzz_1e21_V_per_m2": 4.23, "asymmetry": 0.38}, "C6": {"Vzz_1e21_V_per_m2": 2.92, "asymmetry": 0.31}, "C7": {"Vzz_1e21_V_per_m2": 2.76, "asymmetry": 0.24}, "C8": {"Vzz_1e21_V_per_m2": 3.3, "asymmetry": 0.25}, "C9": {"Vzz_1e21_V_per_m2": 2.76, "asymmetry": 0.29}, "C10": {"Vzz_1e21_V_per_m2": 2.67, "asymmetry": 0.24}, "O1": {"Vzz_1e21_V_per_m2": 0.93, "asymmetry": 0.42, "isotope": "17O", "quadrupole_coupling_size_MHz": 0.577, "highest_NQR_line_MHz": 0.168}, "O2": {"Vzz_1e21_V_per_m2": 0.41, "asymmetry": 0.27, "isotope": "17O", "quadrupole_coupling_size_MHz": 0.252, "highest_NQR_line_MHz": 0.074}, "F1": {"Vzz_1e21_V_per_m2": 27.7, "asymmetry": 0.02}, "F2": {"Vzz_1e21_V_per_m2": 26.9, "asymmetry": 0.13}, "F3": {"Vzz_1e21_V_per_m2": 27.1, "asymmetry": 0.11}, "F4": {"Vzz_1e21_V_per_m2": 27.5, "asymmetry": 0.01}}}, "ground_state": {"method": "r²SCAN+rVV10", "program": "dft", "energy_above_hull_meV_per_atom": 502, "magnetic_order": "none"}, "notes_on_the_results": {"notes": ["By Löwdin's projections, Mn's d orbitals hold 5.93 electrons, and dxy + dx²−y² − (dxz + dyz)/2 − dz² is +0.19, with z along the axis of Vzz. These counts move charge from anions to cations, so they compare only between sites with like neighbours, and to about 0.03 electron. A positive imbalance makes Vzz more positive, but uneven p orbitals, which aren't counted, often outweigh it.", "The remaining notes are on the crystal's structure and ground state.", "The crystal's relaxation moved far from the starting structure.", "Its volume ends 12% smaller and its cell's b ends 7% shorter than in the measured structure from which it began. The calculation leaves out thermal and zero-point expansion."]}, "run_times": {"this_property": ["r²SCAN+rVV10 single point with electric field gradients (44 atoms, 100 k-points): 29 s on 16 vCPUs (AMD EPYC).", "r²SCAN+rVV10 single point (44 atoms, 100 k-points): 27 s on 16 vCPUs (AMD EPYC).", "Together these used 15 vCPU-minutes."]}}